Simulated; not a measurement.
{"formula": "CaMn4Sb12", "space_group": "Im-3", "property": "relaxed structure and formation energy", "method": {"name": "r²SCAN", "program": "dft", "known_error": "On magnetic metals in our tests, it missed measured formation enthalpies by 0.08 eV per atom and volumes by 2% on average. Its competing phases and elements may have used any of our builds. Put on one zero, their energies agreed within 0.13 meV per atom in nine of ten, but about one magnetic run in fifty ended in another state."}, "notes": ["A learned potential took the relaxation's first steps, and DFT finished it. No distortion of lower symmetry was looked for, except any that an order of spins or orbitals brings, so the crystal may be unstable against one.", "The values with spin–orbit coupling rest on a further run, with no atom moved and the spins started along c. All the others leave it out.", "The hull is built from a list of measured and predicted phases of these elements, in the same method. Most of those were relaxed by a learned potential and then loosely by DFT, which in a few left the potential's cell as it was.", "In our tests the cohesive energies of 22 transition metals missed by 0.4 eV per atom on average, and a compound carries its elements' errors in proportion.", "The states at the Fermi level are averaged over about 0.1 eV.", "Our list of phases has no other structure of this formula, so none was compared.", "r²SCAN can give a metal moments that are too large, or that the real one lacks, and can choose the wrong order."], "caution": "Some of these results are doubtful; see the notes after them.", "structure": {"cell": {"a": 9.596}, "sites": [["Ca", "2a", 0, 0, 0], ["Mn", "8c", 0.25, 0.25, 0.25], ["Sb", "24g", 0, 0.15, 0.3406]], "relaxed_in": "r²SCAN", "before_relaxation": {"source": "a calculated one from the Alexandria database", "space_group": "Im-3", "cell": {"a": 9.343}, "sites": [["Ca", "2a", 0, 0, 0], ["Mn", "8c", 0.25, 0.25, 0.25], ["Sb", "24g", 0, 0.1594, 0.3352]]}}, "values": {"formation_energy_eV_per_atom": -0.168, "energy_above_hull_meV_per_atom": 78, "cohesive_energy_eV_per_atom": 2.85, "band_gap_eV": 0.0, "states_at_fermi_level_per_eV_per_atom": 0.42, "unenhanced_sommerfeld_coefficient_mJ_per_K2_per_mol_of_atoms": 0.98, "density_g_per_cm3": 6.47, "volume_Å3_per_atom": 25.99, "magnetic_order": "antiferromagnetic", "kind_of_order_is_decided_in_this_method": true, "net_moment_μB_per_formula_unit": 0.0, "formation_energy_with_spin_orbit_eV_per_atom": -0.168, "band_gap_with_spin_orbit_eV": 0.0, "states_at_fermi_level_with_spin_orbit_per_eV_per_atom": 0.42, "dimensions_of_bonding": 3, "is_polar": false, "nearest_neighbours_Å": {"Mn–Sb": 2.73, "Ca–Sb": 3.57}, "neighbours": {"Ca": "12 Sb at 3.57 Å [distorted icosahedron]", "Mn": "6 Sb at 2.73 Å [octahedron, angles 85 to 95°]", "Sb": "2 Mn at 2.73 Å, 2 Sb at 2.88 and 3.06 Å and 1 Ca at 3.57 Å"}, "lowest_mixture_of_other_formulas": [{"formula": "Sb", "share_of_atoms": 0.412}, {"formula": "MnSb", "space_group": "P6_3/mmc", "share_of_atoms": 0.353, "formation_energy_eV_per_atom": -0.235, "structure_is_from": "the Materials Project"}, {"formula": "CaMnSb2", "space_group": "P4/nmm", "share_of_atoms": 0.235, "formation_energy_eV_per_atom": -0.696, "structure_is_from": "the Materials Project"}], "energy_above_that_mixture_meV_per_atom": 78}, "notes_on_the_results": {"notes": ["The formation energy is relative to fcc Ca, antiferromagnetic δ-Mn (lower in r²SCAN than its usual form) and rhombohedral Sb.", "The relaxed crystal is itself among the listed phases, one built by analogy with a form of CaFe₄Sb₁₂.", "In its magnetic order, a distortion strains the crystal by up to 0.3% and shifts atoms by up to 0.03 Å, which is averaged out in the structure that is given."]}, "run_times": {"relaxation_and_ground_state": ["The learned potential PET-OMat, first guess at the structure, which DFT may not use (17 atoms): 8 s on 4 vCPUs (AMD EPYC).", "r²SCAN single point, 2 runs (17 atoms, spin-polarised): 14 s (3×3×3 k-mesh) and 14 s (108 k-points, light settings) on 4 vCPUs (AMD EPYC).", "r²SCAN single point, 7 runs (spin-polarised): from 7 s (17 atoms, 5×5×5 k-mesh, light settings) to 65 s (34 atoms, 120 k-points) on 16 vCPUs (AMD EPYC), summing to 2.5 min.", "r²SCAN relaxation, 4 runs (spin-polarised): from 12 s (17 atoms, 5×5×5 k-mesh, 5 steps) to 77 s (34 atoms, 54 k-points, 6 steps) on 16 vCPUs, summing to 2.7 min.", "r²SCAN single point with band energies (34 atoms, 120 k-points, bands at 84 k-points, spin-polarised): 2.8 min on 16 vCPUs (AMD EPYC).", "r²SCAN single point with density of states (34 atoms, 3×3×3 k-mesh, 6×6×6 k-mesh for the density of states, spin-polarised): 55 s on 16 vCPUs (AMD EPYC).", "r²SCAN+SOC single point with density of states (34 atoms, 3×3×3 k-mesh, 6×6×6 k-mesh for the density of states): 6.1 min on 16 vCPUs (AMD EPYC).", "Together these used 4.1 vCPU-hours."]}}